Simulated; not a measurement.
{"formula": "BaLaBiCuO5", "space_group": "P4mm", "property": "effective masses", "method": {"name": "r²SCAN without spin–orbit coupling or phonons, as the bare bands' conductivity masses, averaged over each edge's carriers at 300 K", "program": "The DFT code and BoltzTraP2 26.3.1", "known_error": "Our tests don't cover masses that fail their checks, or that are from a gap under 0.1 eV."}, "notes": ["Carrier masses, by BoltzTraP2 on the DFT code's bands in r²SCAN without spin–orbit coupling, whose gap is 0.06 eV. They are averaged over the carriers in all of a band edge's valleys at 300 K, with one relaxation time. The figures in these notes are only a guide, and aren't given as values.", "The remaining notes are on the crystal's structure and ground state.", "r²SCAN binds monovalent Cu in oxides too weakly against divalent Cu and the metal, by about 0.1 eV for each Cu atom in our test against measurement. So it makes Cu₂O unstable against CuO and Cu, though the real one is stable.", "r²SCAN can choose the wrong magnetic order, or give one to a crystal that really has none."], "caution": "Some of these results are doubtful; see the notes after them.", "structure": {"cell": {"a": 3.995, "c": 9.119}, "sites": [["Ba", "1a", 0, 0, 0], ["La", "1a", 0, 0, 0.3964], ["Bi", "1b", 0.5, 0.5, 0.673], ["Cu", "1b", 0.5, 0.5, 0.1965], ["O", "1b", 0.5, 0.5, 0.9338], ["O", "2c", 0.5, 0, 0.2187], ["O", "2c", 0.5, 0, 0.5579]], "relaxed_in": "r²SCAN", "starting_structure": "a calculated one from the Alexandria database"}, "values": {"electron_mass_mₑ": null, "hole_mass_mₑ": null}, "ground_state": {"method": "r²SCAN", "program": "dft", "energy_above_hull_meV_per_atom": 82, "magnetic_order": "antiferromagnetic"}, "notes_on_the_results": {"notes": ["Electrons: 1.05 mₑ in the ab plane and 3.03 along c, with a harmonic mean of 1.34. Their density-of-states mass, with all bands and valleys, is 1.42 mₑ. At the edge's own wavevector, the next band of its spin lies 2.01 eV higher. Among the states within 0.1 eV of the edge, that vertical distance falls to about 1.84 eV.", "Holes: 2.56 mₑ in the ab plane and 1.49 along c, with a harmonic mean of 2.06. Their density-of-states mass, with all bands and valleys, is 2.00 mₑ. At the edge's own wavevector, the next band of its spin lies 0.31 eV lower. Among the states within 0.1 eV of the edge, that vertical distance falls to about 0.11 eV.", "The magnetic cell is twice as large as the crystal's primitive cell. That folds the bands, so the next band can be the same one, brought from another wavevector.", "With a gap under 0.1 eV the masses are unsure, since a slight error in the levels could close it, or change a light mass greatly.", "The remaining notes are on the crystal's structure and ground state.", "Without a U, the gap in r²SCAN of a compound with moments on an open d shell can be several times too narrow."]}, "run_times": {"this_property": ["r²SCAN single point with band energies, 5 runs (18 atoms, 294 k-points, spin-polarised): from 23 s (bands at 30 k-points) to 87 s (bands at 247 k-points) on 16 vCPUs (AMD EPYC), summing to 5.3 min.", "BoltzTraP2, band interpolation and Boltzmann transport (18 atoms, 8 bands, 396 irreducible k-points): 3 s on 4 vCPUs (AMD EPYC).", "Together these used 85 vCPU-minutes."]}}